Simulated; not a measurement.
{"formula": "CsK2NpO5", "space_group": "Immm", "property": "effective masses", "method": {"name": "r²SCAN without spin–orbit coupling or phonons, as the bare bands' conductivity masses, averaged over each edge's carriers at 300 K", "program": "The DFT code and BoltzTraP2 26.3.1"}, "notes": ["A carrier's mass is the harmonic mean over directions.", "The distance to the next band is the least at one k-point, among the states within 0.1 eV of the edge.", "A density-of-states mass gives the effective density of states at 300 K, and can lie under the conductivity mass where a band isn't parabolic.", "Values are capped at 50 mₑ. A heavier mass is only rough, and the interpolation's noise can make it far too light.", "In reality an actinide's 5f bands are much changed by spin–orbit coupling and by correlation, which are left out, so the figures for any edge that is made of them are only a rough guide.", "Coordinates of k are in the reciprocal axes of the conventional cell.", "The remaining notes are on the crystal's structure and ground state.", "Where empty 5f levels set the gap, that in r²SCAN can be far narrower than a hybrid functional's, and we haven't tested it against measurement.", "With spin–orbit coupling a gap in r²SCAN is usually too narrow, so it needn't be nearer the real one than the gap without."], "caution": "Some of these results are doubtful; see the notes after them.", "values": {"electron_mass_mₑ": "over 50", "electron_masses_by_direction_mₑ": {"along b": "over 50", "along a": "over 50", "along c": "over 50"}, "electron_density_of_states_mass_mₑ": 36, "effective_density_of_conduction_states_at_300_K_per_cm3": 5.4e+21, "conduction_bottom_at": "zone-boundary point k = (0.5, 0, 0.5)", "distance_to_the_next_conduction_band_eV": 0.64, "hole_mass_mₑ": 4.0, "hole_masses_by_direction_mₑ": {"along b": 3.7, "along a": 3.8, "along c": 4.5}, "hole_density_of_states_mass_mₑ": 5.0, "effective_density_of_valence_states_at_300_K_per_cm3": 2.8e+20, "valence_top_at": "Γ", "distance_to_the_next_valence_band_eV": 0.01}, "structure": {"cell": {"a": 4.376, "b": 6.553, "c": 12.072}, "sites": [["Cs", "2a", 0, 0, 0], ["K", "4j", 0.5, 0, 0.273], ["Np", "2c", 0.5, 0.5, 0], ["O", "2d", 0.5, 0, 0.5], ["O", "8l", 0, 0.2065, 0.3843]], "relaxed_in": "r²SCAN", "starting_structure": "a calculated one from the Alexandria database"}, "ground_state": {"method": "r²SCAN", "program": "dft", "energy_above_hull_meV_per_atom": 0, "magnetic_order": "none"}, "notes_on_the_results": {"notes": ["Electrons, whose edge lies at the zone-boundary point k = (0.5, 0, 0.5): 89 mₑ along b, 170 along a and 63000 along c, with a harmonic mean of 180. Their density-of-states mass, with all bands and valleys, is 35.9 mₑ. At the edge's own wavevector, the next band lies 0.64 eV higher. Among the states within 0.1 eV of the edge, that vertical distance is no smaller.", "The gap of these bands, 1.35 eV, is well under HSE06's with spin–orbit coupling, 2.57, so their edges may be other states than the real ones, or have other shapes."], "on_the_method": {"known_error": "We have no test on bands as narrow as its electrons' and holes', whose masses depend strongly on the functional, and whose real carriers often hop as small polarons."}}, "run_times": {"this_property": ["r²SCAN single point with band energies (9 atoms, 48 k-points, bands at 65 k-points): 24 s on 4 vCPUs (Intel Xeon).", "r²SCAN single point with band energies, 4 runs (9 atoms, 48 k-points): from 7 s (bands at 320 k-points) to 12 s (bands at 160 k-points) on 16 vCPUs, summing to 37 s.", "BoltzTraP2, band interpolation and Boltzmann transport (9 atoms, 4 bands, 398 irreducible k-points): 5 s on 4 vCPUs (AMD EPYC).", "Together these used 12 vCPU-minutes."]}}